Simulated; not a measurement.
{"formula": "CoNi", "space_group": "P-3m1", "property": "magnetocrystalline anisotropy and orbital moments", "method": {"name": "r²SCAN with spin–orbit coupling, in the projected form, by second variation, summed by tetrahedra", "program": "dft", "known_error": "On 20 ferromagnetic metals in our tests, given their measured structures and orders, it had the measured easy direction for 16 and the anisotropy constant within a factor of two for 10, but another order can reverse its sign. r²SCAN has no unique form for spins that can tilt. On 60 random magnets with small cells, in the DFT code but with smearing, older PAW data and coarser k-meshes, the spin–orbit part in its multicollinear form, which we trust less, differed from the projected form's by a median of 21%, and had the other sign for 6. In the projected form, second variation came within 10% of self-consistent runs for 56 of the 58 of those that had both."}, "notes": ["The anisotropy is for 0 K, and includes the dipolar energy. We haven't tested the orbital moments against measurements.", "The remaining notes are on the crystal's structure and ground state.", "r²SCAN puts the magnetic metals Cr, Fe and Co too low in energy beside many of their compounds, so one that has been made can seem unstable, most of all where that element is among its competing phases.", "r²SCAN can give a metal moments that are too large, or that the real one lacks, and can choose the wrong order."], "structure": {"cell": {"a": 2.467, "c": 8.044}, "sites": [["Co", "2d", "1/3", "2/3", 0.122], ["Ni", "2d", "1/3", "2/3", 0.6268]], "relaxed_in": "r²SCAN", "starting_structure": "a calculated one from the Alexandria database"}, "values": {"anisotropy_constant_MJ_per_m3": -0.23, "anisotropy_energy_meV_per_magnetic_atom": -0.015, "easy_plane_at_right_angles_to": "c", "direction_is_clear_of_the_k_point_error": true, "field_that_turns_it_out_of_the_plane_T": 0.42, "spin_magnetisation_T": 1.38, "orbital_moments_μB": {"spins along c": {"Co": 0.075, "Ni": 0.047}, "spins along a": {"Co": 0.074, "Ni": 0.049}}}, "measured": ["Measured on Co0.5Ni0.5 (alloy, Fm-3m): magnetic anisotropy constant -0.0108 MJ/m³ (293 K, K1; composition in %).", "Measured on CoNi (alloy, Fm-3m): saturation moment per atom 1.235 μB (magnetic induction).", "Measured on NiCo (Fm-3m): saturation moment per atom 1.2 μB (extrapolated to 0 K and infinite field, magnetic induction)."], "ground_state": {"method": "r²SCAN", "program": "dft", "energy_above_hull_meV_per_atom": 22, "magnetic_order": "ferromagnetic"}, "notes_on_the_results": {"notes": ["Spin–orbit coupling is added to the collinear state by second variation. In r²SCAN the spin moments within atomic spheres are Co 1.92, Ni 0.79 μB. The magnetic atoms are taken to be those of Co and Ni.", "The spins lie in the plane at right angles to c. Along c they cost 0.0154 meV per magnetic atom more, so K = −0.233 MJ/m³, to within about 0.050 from the k-points and how they are summed.", "In meV per magnetic atom, the energy along a less that along c is made of −0.0093 from spin–orbit coupling in second variation with smearing, +0.0024 from removing the smearing and −0.0086 from the dipolar fields between the atoms (without a sample's shape). Half the change in each element's spin–orbit energy is Co +0.0117, Ni −0.0212. That splits what two elements cause together equally between them, and would add up to the first part if second order were exact.", "Orbital moments are means over a site's atoms, projected on orthogonalised (Löwdin) atomic orbitals, in second variation, and positive where parallel to the atom's spin.", "As a magnet it has no easy axis, and so no magnetic hardness.", "The dipolar part is summed over the spin density of the run without spin–orbit coupling. It leaves out each atom's field on itself, taking an atom to be all the points that lie nearest to it. With touching spheres as the atoms, it would be −0.0084 meV per magnetic atom, in place of −0.0086.", "In its projected form, r²SCAN sees the spin density only along the direction that is being tested, so a tilt of the spins away from that direction has no exchange field.", "The finest k-mesh has 9,000 points. The directions' energies are summed on it by tetrahedra, which have no smearing but converge more slowly with the k-mesh. The density, the spin and orbital moments and the elements' shares have a Gaussian smearing of 0.1 eV. The PAW data and the cutoff, of 561 eV, are the defaults of the DFT code.", "The remaining notes are on the crystal's structure and ground state.", "The crystal lies 22 meV per atom above another structure of this formula, one from our own calculations in space group Pmma."]}, "run_times": {"this_property": ["r²SCAN single point (4 atoms, 1,125 k-points, spin-polarised): 21 s on 4 vCPUs (Intel Xeon).", "NumPy and SciPy, dipolar sum over the spin density: 2 s on 4 vCPUs (Intel Xeon).", "r²SCAN single point with force-theorem magnetic anisotropy, continued from the converged state (4 atoms, 1,125 k-points, 9,000-point k-mesh for the non-self-consistent bands, spin-polarised): 2.9 min on 4 vCPUs (Intel Xeon).", "Together these used 13 vCPU-minutes."]}}